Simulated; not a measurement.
{"subject": "Segregation of Mo in place of Si to the coincidence interface of tetragonal MoSi2(110) with N-terminated TiN(111)", "series": ["Guests in place of Si at the coincidence interface of tetragonal MoSi2(110) with N-terminated TiN(111), in which the guest changes", "Mo in place of Si at the interfaces of MoSi2 (C11b), in which the other material or the faces that meet changes"], "method": "Plane-wave PAW r²SCAN, at a cutoff of 510 eV, with no spin–orbit coupling, zero-point energy or entropy. The periodic cell has 141 sites and one guest for every 0.71 nm² of the interface, 9.0 Å from its images. Its size is fixed, and its second interface, whose atoms are held, is 14.2 Å away across the MoSi2. The learned potential PET-MAD proposed forms at the interface from 59 starts. r²SCAN relaxed 6 of those forms, mostly the likeliest to be lowest. The perfect crystal, in a cell of 81 sites, was searched likewise. A guest beside a vacancy wasn't tried, and a large one may lie lower there. Nor was it tried on the sites of the TiN or inside that, where it may lie lower. Relaxations ran to 0.015 eV/Å, looser than the program's default, on 6 k-points with a Gaussian smearing of 0.25 eV. Each energy is a single point on 35 k-points, at a smearing of 0.15 eV, with a search for lower electronic states, extrapolated to no smearing. In those the program solves a few k-points and interpolates to the rest, which isn't its default, and the search's trials take a coarser mesh. The other cells' meshes are about as dense. The other methods are such single points on r²SCAN's lowest structures, scaled to their own volume of MoSi2: PBEsol (480 eV, lengths × 0.9978) and RPBE (480 eV, lengths × 1.0101). Neighbours are an element's atoms up to 1.25 times as far as its nearest. A segregation energy is a form's energy less that of the guest's lowest form in the perfect crystal, so a negative one means that the interface binds it. The perfect crystal's lowest form was also relaxed in r²SCAN in a cell of 432 sites. That changes its lowest energy by -0.07 eV in r²SCAN, -0.08 eV in PBEsol and -0.06 eV in RPBE, and the segregation energies count from there. Whether the guest would dissolve or precipitate isn't tested.", "known_errors": "In our tests on 6 cases at interfaces, twice the area moved the lowest segregation energy by 0.04 eV on average (8% of the mean size, and at most 0.11 eV), and the change in the work of separation by 0.07 eV on average (8% of the mean size, and at most 0.18 eV). Harder searches on other potentials found a form over 0.05 eV lower, in the bulk or at the interface, in none of 20 random cases, and on the faces in 4 of 20. None of those tests had a compound wire or SiO2. In MoSi2 and WSi2 a defect's energy can converge slowly with the cell's size. So a weak binding's sign may differ at a lower coverage. ", "lab_check": "Too few measurements could be compared to pass or fail our segregation energies at interfaces. Against the only one, a loosely measured enthalpy at Al's interface with Al₂O₃, r²SCAN bound the guest too weakly, by 57% of the measured size.", "clean_interface": {"method": "r²SCAN", "surface_cells_of_wire_and_partner": [4, 9], "angle_between_their_shortest_lattice_vectors_deg": 0.1, "wire_strain_percent": 0, "partner_principal_strains_percent": [0.9, 0.6], "wire_thickness_A": 14.2, "partner_thickness_A": 9.4, "wire_atoms_in_a_full_layer": 12, "wire_atoms_added_at_the_interface": 6, "wires_outer_layers": [{"atoms": 6, "spacing_from_the_partners_first_layer_A": 0.97}, {"atoms": 12, "spacing_from_the_partners_first_layer_A": 3.25}], "pairs_across_the_interface": {"Mo-N": {"shortest_A": 2.11, "within_2.7_A": {"pairs_per_nm2": 8.5, "mean_A": 2.15}}, "Mo-Ti": {"shortest_A": 2.66, "within_3.77_A": {"pairs_per_nm2": 8.5, "mean_A": 2.81}}, "Si-N": {"shortest_A": 1.81, "within_2.18_A": {"pairs_per_nm2": 16.9, "mean_A": 1.86}}, "Si-Ti": {"shortest_A": 2.41, "within_3.25_A": {"pairs_per_nm2": 14.1, "mean_A": 2.8}}}, "work_of_separation_J_m2": 3.15, "parted_face": "The faces keep the interface's own arrangement or number of atoms, so they aren't both perfect.", "work_of_adhesion_against_a_perfect_face_J_m2": 2.27, "work_of_parting_one_layer_within_the_wire_J_m2": 4.23, "found_by": "learned potentials' searches over translations and the number of the wire's formula units, with the lowest forms relaxed in r²SCAN. The orientation and termination were chosen, and the interface was kept sharp."}, "in_the_perfect_crystal": [{"form": "in place of Si", "r²SCAN": {"site_without_the_guest": {"neighbours": "9 Si at a mean 2.88 Å and 5 Mo at a mean 2.60 Å", "Voronoi_volume_A3": 13.4}, "guest_to_neighbours_A": {"Mo": [2.56, 2.67, 2.67, 2.67, 2.67], "Si": [2.65, 2.65, 2.65, 2.65, 2.67, 3.18, 3.18, 3.19, 3.19]}, "guest_Voronoi_volume_A3": 13.9, "largest_move_of_the_host_A": 0.06, "guest_Bader_charge_e": 0.44, "guest_Hirshfeld_moment_muB": 0.85}, "PBEsol": {"guest_Hirshfeld_moment_muB": 0.55}, "RPBE": {"guest_Hirshfeld_moment_muB": 0.68}}], "at_the_interface": [{"form": "off its site, on the plane, with one Si site (the tightest) left empty 2.9 Å away", "such_places_per_nm2": 1.41, "r²SCAN": {"site_without_the_guest": {"neighbours": "3 N at a mean 1.83 Å and 1 Mo at a mean 2.43 Å", "Voronoi_volume_A3": 11.6}, "guest_off_that_site_A": 2.91, "guest_to_neighbours_A": {"N": [1.99, 2.14, 2.23], "Si": [2.48, 2.56, 2.81]}, "guest_Voronoi_volume_A3": 13.0, "largest_move_of_the_host_A": 0.98, "guest_Bader_charge_e": 1.06, "guest_Hirshfeld_moment_muB": 0.0, "segregation_energy_eV": -3.22}, "PBEsol": {"guest_Hirshfeld_moment_muB": 0.0}, "RPBE": {"guest_Hirshfeld_moment_muB": 0.0}}, {"form": "off its site, 0.2 Å from the plane, towards the TiN, with one Si site left empty 3.0 Å away", "such_places_per_nm2": 2.82, "r²SCAN": {"site_without_the_guest": {"neighbours": "3 N at a mean 1.85 Å and 2 Mo at a mean 2.73 Å", "Voronoi_volume_A3": 11.9}, "guest_off_that_site_A": 3.03, "guest_to_neighbours_A": {"N": [2.02, 2.08, 2.22], "Si": [2.44, 2.72], "Ti": [2.7, 2.79, 2.87]}, "guest_Voronoi_volume_A3": 13.0, "largest_move_of_the_host_A": 0.28, "guest_Bader_charge_e": 0.92, "guest_Hirshfeld_moment_muB": 0.0, "segregation_energy_eV": -3.12}}, {"form": "in place of Si, on the plane", "such_places_per_nm2": 1.41, "r²SCAN": {"site_without_the_guest": {"neighbours": "3 N at a mean 1.91 Å, 1 Ti at a mean 2.41 Å and 1 Mo at a mean 2.42 Å", "Voronoi_volume_A3": 13.2}, "guest_off_that_site_A": 1.4, "guest_to_neighbours_A": {"N": [1.99, 2.02, 2.41], "Si": [2.54, 2.95, 3.13], "Mo": [2.56, 3.05]}, "guest_Voronoi_volume_A3": 13.7, "largest_move_of_the_host_A": 0.36, "guest_Bader_charge_e": 1.11, "guest_Hirshfeld_moment_muB": 0.0, "segregation_energy_eV": -3.09}}, {"form": "off its site, 0.1 Å from the plane, with one Si site left empty 2.1 Å away", "such_places_per_nm2": 1.41, "r²SCAN": {"site_without_the_guest": {"neighbours": "6 Si at a mean 2.76 Å, 4 Mo at a mean 2.58 Å and 3 N at a mean 3.79 Å", "Voronoi_volume_A3": 15.5}, "guest_off_that_site_A": 2.09, "guest_to_neighbours_A": {"N": [2.11, 2.26, 2.35], "Si": [2.55, 2.75, 2.98, 3.09], "Mo": [2.72, 2.96, 3.21]}, "guest_Voronoi_volume_A3": 15.3, "largest_move_of_the_host_A": 1.01, "guest_Bader_charge_e": 0.95, "guest_Hirshfeld_moment_muB": 0.0, "segregation_energy_eV": -2.84}}, {"form": "in place of Si, 0.9 Å from the plane (the roomiest site)", "such_places_per_nm2": 1.41, "r²SCAN": {"site_without_the_guest": {"neighbours": "4 Si at a mean 2.58 Å and 4 Mo at a mean 2.63 Å", "Voronoi_volume_A3": 16.6}, "guest_off_that_site_A": 1.15, "guest_to_neighbours_A": {"N": [2.11], "Mo": [2.55, 3.03, 3.03], "Si": [2.73, 2.73, 2.74, 2.9]}, "guest_Voronoi_volume_A3": 17.3, "largest_move_of_the_host_A": 0.27, "guest_Bader_charge_e": 0.77, "guest_Hirshfeld_moment_muB": 0.0, "segregation_energy_eV": -2.77}}, {"form": "in place of Si, 1.2 Å from the plane", "such_places_per_nm2": 2.82, "r²SCAN": {"site_without_the_guest": {"neighbours": "4 Si at a mean 2.60 Å, 4 Mo at a mean 2.60 Å and 3 N at a mean 3.79 Å", "Voronoi_volume_A3": 15.6}, "guest_off_that_site_A": 0.82, "guest_to_neighbours_A": {"N": [2.31], "Si": [2.69, 2.73, 2.76, 2.77, 2.8, 3.07, 3.3], "Mo": [2.7, 2.72, 2.73, 3.34]}, "guest_Voronoi_volume_A3": 16.1, "largest_move_of_the_host_A": 0.23, "guest_Bader_charge_e": 0.66, "guest_Hirshfeld_moment_muB": 0.05, "segregation_energy_eV": -2.68}}], "lowest_form": {"segregation_energy_eV": {"r²SCAN": -3.22, "PBEsol": -3.2, "RPBE": -3.08}, "agreement": "The methods agree on the sign. In r²SCAN, PBEsol and RPBE the interface binds the guest. They span 0.14 eV, or 4% of the largest."}, "cohesion": {"method": "The cell is parted between its two materials by 13 Å of vacuum, with a dipole correction, and relaxed. The change in the work of separation is the guest's energy on the faces less that in its lowest form at the interface (Rice and Wang's measure), so a positive one strengthens it and a negative one embrittles it. This is ideal brittle parting, with no plasticity, and it matters only as far as the guest gathers there. r²SCAN relaxed 2 of the potential's forms on the faces. The two materials stay joined at the cell's second interface.", "lab_check": "This sort missed its lab check, of the sign of a guest's effect on adhesion. With the guest in the lowest form that counted on either face, r²SCAN (in some cases r²SCAN+rVV10) had the right sign in 12 of 13 cases where it lowers a measured adhesion, and in 6 of 11 where it raises one (3 of 11 before we found values on oxides' faces unsound, and stopped counting them). With the guest kept on the wire's face those were 9 of 13 and 9 of 11. Most of the measurements are loose, and a bare face can be far more reactive than a real one.", "doubts": ["Some of these results are doubtful; see the notes after them."], "with_the_guest_on_the_face_of_the_wire": {"form": "in place of Si, 1.6 Å beneath the outermost plane of the face of MoSi2", "r²SCAN": {"site_without_the_guest": {"neighbours": "6 Si at a mean 2.74 Å and 4 Mo at a mean 2.63 Å", "Voronoi_volume_A3": 16.1}, "guest_off_that_site_A": 0.74, "guest_to_neighbours_A": {"Si": [2.6, 2.63, 2.68, 2.7, 2.78, 2.79, 3.22], "Mo": [2.69, 2.77, 2.77]}, "guest_Voronoi_volume_A3": 17.3, "largest_move_of_the_host_A": 1.44, "guest_Bader_charge_e": 0.52, "guest_Hirshfeld_moment_muB": 0.02, "change_in_work_function_eV": -0.04, "segregation_energy_eV": -3.44}, "PBEsol": {"guest_Hirshfeld_moment_muB": 0.0}, "RPBE": {"guest_Hirshfeld_moment_muB": 0.0}, "change_in_work_of_separation_eV_per_guest": {"r²SCAN": -0.22, "PBEsol": -0.26, "RPBE": -0.21}}, "with_the_guest_on_the_face_of_the_other_material": {"form": "1.0 Å beyond the outermost plane of the face of TiN, with one Si site left empty on the other face", "r²SCAN": {"site_without_the_guest": {"neighbours": "3 Mo at a mean 2.48 Å and 7 Si at a mean 3.59 Å"}, "guest_to_neighbours_A": {"N": [1.86, 1.86, 1.86]}, "largest_move_of_the_host_A": 1.24, "guest_Bader_charge_e": 1.68, "guest_Hirshfeld_moment_muB": 0.77, "change_in_work_function_eV": -2.07}, "PBEsol": {"guest_Hirshfeld_moment_muB": 0.55}, "RPBE": {"guest_Hirshfeld_moment_muB": 0.61}}, "notes_on_the_results": {"doubts": ["The host's moves on the faces count from a stored cell, which moves by up to 1.1 Å with no guest.", "In r²SCAN, PBEsol and RPBE, on the faces, the cell without the guest is magnetic, and the guest can change its moments.", "So its faces are metastable, and the value of a guest that disturbs them is unsure by up to about 0.3 eV."]}}, "structure": {"about": "The lowest form at the interface, relaxed in r²SCAN, in Å, from the guest outwards. The interface is normal to z.", "cell": [[9.035, 0.0, 0.0], [4.496, 7.837, 0.0], [1.022, 0.592, 23.645]], "atoms": "Mo 0.00 0.00 0.00; N -1.32 -0.86 1.20; N 0.37 1.80 1.09; N 1.65 -1.00 1.12; Si 0.30 0.99 -2.26; Si 1.09 -2.31 0.00; Ti -1.30 0.94 2.30; Si -1.79 -0.50 -2.11; Mo -2.85 0.10 -0.02; Mo 0.39 -1.70 -2.26; Ti 1.75 0.76 2.28; Ti 0.20 -1.77 2.46; Si 1.76 2.63 0.21; Si 2.61 -0.42 -2.15; N -2.71 1.78 1.18; N 0.24 0.01 3.55; Mo -1.94 2.18 -2.12; N 0.36 -3.46 1.11; N 3.10 1.83 1.17; Ti -2.68 -1.70 2.37; Mo 2.52 2.27 -2.15; Si 0.30 3.54 -2.19; Ti 0.20 3.42 2.40; Si -1.91 -3.02 -2.20; Ti 3.23 -1.72 2.40; Mo -0.79 0.25 -4.41; Si 2.62 -3.07 -2.02; N -2.79 0.00 3.55; N -4.23 -1.03 1.21; N -1.27 2.62 3.57; N -1.27 -2.63 3.59; N -2.92 -3.57 1.04; N 1.76 2.61 3.56; N 1.76 -2.63 3.56; Si 1.49 -1.04 -4.41; N 3.25 0.00 3.56; Si 1.48 1.58 -4.41; Mo -4.15 -1.78 -2.13; Ti -1.23 -0.91 4.78; Si -4.31 -2.58 0.25; Si -0.78 -2.36 -4.43; Ti 0.24 1.74 4.78; Si 4.70 0.83 -1.96; Ti 1.75 -0.86 4.81; Ti 4.71 0.85 2.24; Si -0.84 2.86 -4.37; Mo 4.75 2.40 0.03; Ti 3.32 3.53 2.37; Si -3.05 -1.05 -4.37; Si -3.04 1.57 -4.29; Ti -2.77 1.75 4.72; Mo 3.74 0.27 -4.37; Mo 1.48 -3.65 -4.38; Ti 0.25 -3.46 4.77; Ti 3.22 1.70 4.75; N -4.25 -2.63 3.57; N -1.28 0.87 5.98; N 0.25 -1.75 6.03; N 1.75 0.86 6.00; Si 4.82 3.59 -2.13; Si 3.72 2.87 -4.37; N 4.76 2.61 3.52; Ti -4.30 -0.87 4.77; Mo -3.05 -3.67 -4.41; Ti -2.73 -3.47 4.77; N -5.63 -3.38 1.19; Si 0.33 0.91 -6.66; N -2.77 -1.74 5.98; Mo 0.35 -1.69 -6.66; Si -1.91 -0.38 -6.66; N 0.22 3.47 6.01; N 3.26 -1.74 6.00; Si 2.63 -0.37 -6.66; Si -5.29 -2.35 -4.36; Mo -1.93 2.22 -6.64; Ti 0.24 0.01 7.29; Mo 2.60 2.22 -6.66; Si 0.33 3.53 -6.65; Si -1.92 -3.01 -6.66; Ti 6.36 3.46 2.22; N 3.25 3.47 5.97; N 4.74 0.86 5.98; Ti -2.79 -0.01 7.20; Si 2.60 -3.01 -6.65; Ti -1.28 2.60 7.25; Ti -1.29 -2.63 7.30; Ti 1.70 2.62 7.23; Ti 3.25 -0.01 7.25; Ti 1.77 -2.63 7.29; Mo -4.17 -1.69 -6.65; Si 4.85 0.91 -6.64; Ti -5.78 -3.49 4.80; N -1.38 -0.82 8.27; N 0.24 1.72 8.26; N 1.83 -0.83 8.36; Ti -4.28 -2.65 7.23; Mo -0.78 0.26 -8.90; Si 4.87 3.53 -6.64; N -2.78 1.73 8.36; Ti 4.74 2.59 7.20; N 0.24 -3.62 8.27; Si 1.48 -1.04 -8.90; N 3.25 1.74 8.42; Si 1.49 1.58 -8.94; Si -0.76 -2.33 -8.90; N 6.25 3.46 5.98; N -2.74 -3.48 8.26; Si -0.82 2.87 -8.91; N -4.27 -0.88 8.42; Si -3.06 -1.04 -8.92; Si -3.05 1.58 -8.92; Mo 3.73 0.27 -8.93; Mo 1.48 -3.65 -8.90; Si 3.72 2.86 -8.92; Mo -3.04 -3.65 -8.91; Si -1.84 -0.51 10.01; Mo 0.24 0.94 10.30; Si 2.40 -0.50 10.09; Si -2.08 2.14 10.05; Si 2.53 2.15 10.08; Si -5.28 -2.33 -8.93; N -5.78 -3.48 8.26; Si 0.21 -1.77 10.52; Mo -2.05 -3.08 10.31; Si 0.26 3.50 10.45; Mo 4.78 0.88 9.90; Mo 2.58 -3.09 10.30; Si -4.27 -1.71 10.08; Si 0.35 0.92 -11.18; Mo 0.37 -1.67 -11.13; Si -1.92 -0.35 -11.18; Mo -1.93 2.22 -11.13; Si 2.64 -0.36 -11.23; Si -1.93 -3.01 -11.09; Si 4.78 3.67 10.01; Si 0.36 3.55 -11.13; Mo 2.60 2.22 -11.20; Mo -4.18 -1.68 -11.20; Si -4.21 0.90 -11.29; Si 4.88 3.52 -11.18; Si -6.43 -2.99 -11.18"}, "run_times": ["relaxations with the learned potential PET-MAD, which propose the guest's sites, 3 runs (81 to 141 atoms): 51 to 508 s each on 16 vCPUs (AMD EPYC).", "r²SCAN relaxation, 13 runs (81 to 141 atoms): 67 to 798 s each on 8 vCPUs (AMD EPYC, Intel Xeon).", "r²SCAN single point, with a search for lower electronic states, in the DFT code, 3 runs (81 atoms): 231 to 659 s each on 8 vCPUs (AMD EPYC).", "r²SCAN single point, with a search for lower electronic states, in the DFT code, 2 runs (81 to 141 atoms): 121 to 1,029 s each on 16 vCPUs (AMD EPYC).", "PBEsol stresses of the perfect crystal, for its lattice, in the DFT code (3 atoms): 20 s on 16 vCPUs (AMD EPYC).", "PBEsol single point, with a search for lower electronic states, in the DFT code, 2 runs (81 to 141 atoms): 225 to 375 s each on 16 vCPUs (AMD EPYC, Intel Xeon).", "PBEsol single point, with a search for lower electronic states, in the DFT code, 3 runs (81 atoms): 78 to 196 s each on 8 vCPUs (AMD EPYC).", "RPBE stresses of the perfect crystal, for its lattice, in the DFT code (3 atoms): 19 s on 16 vCPUs (AMD EPYC).", "RPBE single point, with a search for lower electronic states, in the DFT code, 2 runs (81 to 141 atoms): 164 to 482 s each on 16 vCPUs (AMD EPYC, Intel Xeon).", "RPBE single point, with a search for lower electronic states, in the DFT code, 3 runs (81 atoms): 99 to 208 s each on 8 vCPUs (AMD EPYC).", "r²SCAN single point, with a search for lower electronic states, in the DFT code, 7 runs (141 atoms): 35 to 81 s each on one H200.", "PBEsol single point, with a search for lower electronic states, in the DFT code, 2 runs (141 atoms): 29 to 33 s each on one H200.", "RPBE single point, with a search for lower electronic states, in the DFT code, 2 runs (141 atoms): 32 to 33 s each on one H200.", "r²SCAN relaxation (141 atoms): 34 s on one H200.", "r²SCAN relaxation, 3 runs (141 to 432 atoms): 32 to 54 s each on one H100.", "r²SCAN relaxation, 2 runs (141 atoms): 2,360 to 2,744 s each on 16 vCPUs (Intel Xeon).", "r²SCAN single point, with a search for lower electronic states, in the DFT code, 2 runs (141 atoms): 800 to 1,331 s each on 32 vCPUs (AMD EPYC).", "PBEsol single point, with a search for lower electronic states, in the DFT code, in which at least one calculation stopped for want of memory, 2 runs: 552 to 684 s each on 16 vCPUs (Intel Xeon).", "PBEsol single point, with a search for lower electronic states, in the DFT code, 2 runs (141 atoms): 982 to 1,109 s each on 32 vCPUs (Intel Xeon).", "RPBE single point, with a search for lower electronic states, in the DFT code, in which at least one calculation stopped for want of memory, 2 runs: 185 to 575 s each on 16 vCPUs (AMD EPYC, Intel Xeon).", "RPBE single point, with a search for lower electronic states, in the DFT code, 2 runs (141 atoms): 702 to 905 s each on 32 vCPUs (Intel Xeon).", "r²SCAN single point, with a search for lower electronic states, in the DFT code, 3 runs (81 to 432 atoms): 16 to 69 s each on one H100.", "rev-vdW-DF2 stresses of the perfect crystal, for its lattice, in the DFT code (3 atoms): 36 s on 16 vCPUs (Intel Xeon).", "rev-vdW-DF2 single point, with a search for lower electronic states, in the DFT code, 2 runs (81 atoms): 112 to 136 s each on 8 vCPUs (AMD EPYC).", "PBEsol single point, with a search for lower electronic states, in the DFT code, 2 runs (432 atoms): 35 s each on one H100.", "RPBE single point, with a search for lower electronic states, in the DFT code, 2 runs (432 atoms): 29 to 32 s each on one H100.", "rev-vdW-DF2 single point, with a search for lower electronic states, in the DFT code, 2 runs (432 atoms): 34 to 38 s each on one H100."]}